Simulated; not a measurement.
{"material": "TaB₂ on 3C-SiC(001)", "family": "contacts to silicon carbide", "design": {"semiconductor": "3C-SiC", "face": "(001)", "contact": "TaB2"}, "name": "TaB₂ on 3C-SiC(001)", "semiconductor": "3C-SiC", "semiconductor_face": "(001)", "contact": "TaB2", "contact_structure": "AlB₂ type", "contact_space_group": "P6/mmm", "spin": "none, so any magnetic order is left out", "terminating_element": null, "segregated_element": null, "method": "Periodic cells of alternating semiconductor and contact, each with two interfaces and its own orientation of the contact, which takes the strain. The learned potential PET-MAD chose each cell's endings and arrangement. Our DFT code then relaxed all but the semiconductor's middle in r²SCAN (PAW, 480 eV). A barrier joins r²SCAN's Fermi level to the bulk's HSE06 band edges through the electrostatic potential in that middle, with spin–orbit coupling in the valence edge. It and the interface energy are means of the cell's two interfaces. The interface energy is against the bulk semiconductor and the strained contact, whose strain energy is the learned potential's, at the chemical potentials given, which are in the middle of any range that is left free, and against the pure element for any added atoms. That with no reservoir has each cell at the potentials that favour it least, of those that the two crystals allow. A relaxation has settled once its forces are under 0.12 eV/Å and the next step promises under 0.03 eV, or once they are under 0.35 eV/Å and two steps have gained under 0.03 eV.", "check_against_measurements": {"summary": "This method failed its comparison with measurements on such contacts. Against 8 published barriers of cleanly laid or reacted contacts on bare 6H-SiC, it was 0.39 eV off (root mean square), and 0.18 eV too high on average. Seven more, on oxygen-covered 3C-SiC, were 0.71 eV too low. Over all 15, the difference between two contacts was 0.51 eV off, which is worse than the 0.41 eV of predicting none, and had the right sign in only 12 of 23 pairs that differ by 0.2 eV or more. Most compounds, and interface energies, are unchecked. The calculated gaps are 0.11 to 0.14 eV under the measured ones in Hara's thesis (Kyoto University). So these values are this method's, and aren't known to be a real contact's.", "properties": {}}, "notes": ["with one cell, the barrier is that of the arrangement found, and another search could give a different one", "every interface is clean and at 0 K; the search lets the outer 3 to 4 Å of each crystal mix, which for a reactive metal can take up most or all of the contact, as that may be only 11 Å thick", "the search is short and can miss the lowest arrangement, and the barriers have no image lowering or band bending", "the k-mesh is shifted to leave out the zone's centre, so states at a band's very edge aren't sampled; a negative barrier means that the Fermi level lies in the band, and its size is rough", "VASP supplied the band edges' small steps from the k-mesh to the true extrema, and the spin–orbit shift"], "caution": "Some of these results are doubtful; see the notes after them.", "electron_barrier_eV": 0.47, "hole_barrier_eV": 1.75, "hse06_band_gap_eV": 2.22, "interface_energy_J_per_m2": 1.14, "interface_energy_with_no_reservoir_J_per_m2": 1.78, "values_are": "means over the cells", "cells_without_a_result": 0, "barrier_standard_error_eV": 0.53, "barrier_standard_error_is": "from the difference between a cell's two interfaces", "chemical_potentials_against_the_elements_eV": {"Si": -0.36, "C": -0.36, "Ta": -1.02, "B": -0.51}, "cells": [{"contact_face": "(10-10)", "contact_strains_percent": [-0.4, -6.9], "area_angstrom2": 37.9, "formula": "C40B34Si40Ta20", "electron_barrier_eV": 0.47, "hole_barrier_eV": 1.75, "interface_energy_J_per_m2": 1.14, "rough_electron_barriers_at_the_semiconductors_upper_and_lower_faces_from_the_field_in_its_middle_eV": [-0.06, 1.0], "k_mesh": [4, 4, 1], "largest_force_eV_per_angstrom": 0.08, "relaxation_settled": true, "thickest_mixed_layer_angstrom": 0.0, "contact_atoms": 54, "contact_atoms_over_3.6_angstrom_from_the_semiconductors": 32, "structure_from_the_learned_potential": {"lattice_angstrom": [[6.157, 0.0, 0.0], [0.0, 6.157, 0.0], [-3.079, 1.537, 35.545]], "species": ["Ta", "Ta", "Ta", "Ta", "B", "B", "B", "B", "B", "B", "B", "B", "Ta", "Ta", "Ta", "Ta", "Si", "Si", "Si", "Si", "C", "C", "C", "C", "Si", "Si", "Si", "Si", "C", "C", "C", "C", "Si", "Si", "Si", "Si", "C", "C", "C", "C", "Si", "Si", "Si", "Si", "C", "C", "C", "C", "Si", "Si", "Si", "Si", "C", "C", "C", "C", "Si", "Si", "Si", "Si", "C", "C", "C", "C", "Si", "Si", "Si", "Si", "C", "C", "C", "C", "Si", "Si", "Si", "Si", "C", "C", "C", "C", "Si", "Si", "Si", "Si", "C", "C", "C", "C", "Si", "Si", "Si", "Si", "C", "C", "C", "C", "B", "B", "Ta", "Ta", "Ta", "Ta", "B", "B", "B", "B", "B", "B", "B", "B", "Ta", "Ta", "Ta", "Ta", "B", "B", "B", "B", "B", "B", "B", "B", "Ta", "Ta", "Ta", "Ta", "B", "B", "B", "B", "B", "B", "B", "B"], "cartesian_positions_angstrom": [[4.616, 4.62, -15.281], [1.537, 4.619, -15.281], [4.616, 1.541, -15.281], [1.537, 1.541, -15.281], [6.155, 6.16, -14.342], [3.077, 6.16, -14.342], [3.077, 3.081, -14.342], [6.155, 3.081, -14.342], [4.616, 6.159, -13.442], [1.537, 6.159, -13.442], [4.616, 3.081, -13.442], [1.537, 3.081, -13.442], [6.156, 1.542, -12.564], [3.078, 1.542, -12.564], [3.078, 4.62, -12.564], [6.156, 4.62, -12.564], [1.54, 1.544, -10.353], [1.54, 4.623, -10.353], [4.619, 1.544, -10.353], [4.619, 4.623, -10.353], [1.539, 0.005, -9.255], [4.618, 0.004, -9.255], [1.538, 3.083, -9.256], [4.618, 3.083, -9.256], [3.078, 0.005, -8.175], [3.078, 3.083, -8.176], [6.157, 0.004, -8.175], [-0.0, 3.083, -8.175], [3.077, 1.544, -7.08], [3.077, 4.622, -7.08], [-0.002, 4.622, -7.079], [6.156, 1.544, -7.08], [1.538, 1.542, -5.992], [4.616, 1.542, -5.992], [4.616, 4.62, -5.993], [1.539, 4.621, -5.993], [1.539, 0.002, -4.897], [1.539, 3.081, -4.898], [4.618, 0.002, -4.898], [4.618, 3.081, -4.898], [3.079, 3.079, -3.81], [3.079, 0.0, -3.81], [6.157, 3.079, -3.81], [6.157, 0.0, -3.81], [3.079, 4.618, -2.721], [3.079, 1.539, -2.721], [6.157, 4.618, -2.721], [6.157, 1.539, -2.721], [4.618, 1.539, -1.633], [4.618, 4.618, -1.633], [1.539, 1.539, -1.633], [1.539, 4.618, -1.633], [4.618, 3.079, -0.544], [4.618, 0.0, -0.544], [1.539, 3.079, -0.544], [1.539, 0.0, -0.544], [0.0, 0.0, 0.544], [0.0, 3.079, 0.544], [3.079, 0.0, 0.544], [3.079, 3.079, 0.544], [0.0, 1.539, 1.633], [0.0, 4.618, 1.633], [3.079, 1.539, 1.633], [3.079, 4.618, 1.633], [1.539, 4.618, 2.721], [1.539, 1.539, 2.721], [4.618, 4.618, 2.721], [4.618, 1.539, 2.721], [1.539, 0.0, 3.81], [1.539, 3.079, 3.81], [4.618, 0.0, 3.81], [4.618, 3.079, 3.81], [3.079, 3.076, 4.895], [3.079, -0.001, 4.895], [6.157, 3.076, 4.895], [6.157, -0.001, 4.895], [0.001, 4.616, 5.99], [3.08, 1.537, 5.992], [6.157, 1.537, 5.992], [3.078, 4.616, 5.99], [1.541, 1.534, 7.072], [4.619, 4.613, 7.07], [1.54, 4.612, 7.076], [4.619, 1.534, 7.077], [1.541, 0.002, 8.174], [4.619, 3.082, 8.174], [1.54, 3.066, 8.174], [4.619, 6.144, 8.174], [3.08, 6.151, 9.247], [6.159, 3.073, 9.247], [6.158, -0.004, 9.247], [3.08, 3.074, 9.247], [0.108, 4.613, 10.354], [3.187, 1.534, 10.354], [2.971, 4.613, 10.357], [6.049, 1.534, 10.357], [4.617, 1.531, 11.023], [1.539, 4.61, 11.023], [3.078, 3.076, 12.074], [6.157, -0.003, 12.074], [6.155, 3.077, 12.075], [3.076, -0.002, 12.075], [4.616, 1.535, 12.935], [1.537, 4.614, 12.935], [1.537, 1.535, 12.977], [4.616, 4.614, 12.977], [3.07, 4.614, 13.868], [6.149, 1.536, 13.868], [3.081, 1.536, 13.869], [0.003, 4.615, 13.869], [4.614, 3.073, 14.765], [4.614, 0.001, 14.766], [1.536, 3.08, 14.766], [1.536, -0.006, 14.765], [6.157, 4.616, 15.704], [6.15, 1.537, 15.704], [3.072, 4.616, 15.704], [3.078, 1.537, 15.704], [4.615, 4.616, 16.604], [4.615, 1.538, 16.612], [1.536, 4.616, 16.612], [1.536, 1.537, 16.604], [3.075, 3.077, 17.528], [3.075, -0.001, 17.528], [6.154, 3.077, 17.528], [6.154, -0.001, 17.528], [4.614, 4.617, 18.446], [4.614, 1.538, 18.448], [1.536, 4.617, 18.448], [1.536, 1.538, 18.446], [3.075, 4.616, 19.351], [3.075, 1.538, 19.351], [6.153, 4.616, 19.351], [6.154, 1.538, 19.351]]}, "structure_relaxed_in_r2scan": {"lattice_angstrom": [[6.157, 0.0, 0.0], [0.0, 6.157, 0.0], [-3.08, 1.534, 35.584]], "species": ["Ta", "Ta", "Ta", "Ta", "B", "B", "B", "B", "B", "B", "B", "B", "Ta", "Ta", "Ta", "Ta", "Si", "Si", "Si", "Si", "C", "C", "C", "C", "Si", "Si", "Si", "Si", "C", "C", "C", "C", "Si", "Si", "Si", "Si", "C", "C", "C", "C", "Si", "Si", "Si", "Si", "C", "C", "C", "C", "Si", "Si", "Si", "Si", "C", "C", "C", "C", "Si", "Si", "Si", "Si", "C", "C", "C", "C", "Si", "Si", "Si", "Si", "C", "C", "C", "C", "Si", "Si", "Si", "Si", "C", "C", "C", "C", "Si", "Si", "Si", "Si", "C", "C", "C", "C", "Si", "Si", "Si", "Si", "C", "C", "C", "C", "B", "B", "Ta", "Ta", "Ta", "Ta", "B", "B", "B", "B", "B", "B", "B", "B", "Ta", "Ta", "Ta", "Ta", "B", "B", "B", "B", "B", "B", "B", "B", "Ta", "Ta", "Ta", "Ta", "B", "B", "B", "B", "B", "B", "B", "B"], "cartesian_positions_angstrom": [[4.617, 4.621, -15.322], [1.539, 4.62, -15.322], [4.617, 1.542, -15.322], [1.539, 1.542, -15.322], [6.157, 6.16, -14.365], [3.077, 6.16, -14.365], [3.079, 3.081, -14.365], [6.156, 3.081, -14.365], [4.617, 6.16, -13.49], [1.539, 6.16, -13.493], [4.617, 3.081, -13.493], [1.539, 3.081, -13.49], [6.156, 1.542, -12.606], [3.078, 1.542, -12.606], [3.078, 4.62, -12.606], [6.156, 4.62, -12.606], [1.539, 1.542, -10.363], [1.539, 4.619, -10.363], [4.617, 1.541, -10.363], [4.617, 4.62, -10.363], [1.539, 0.002, -9.258], [4.617, 0.002, -9.257], [1.539, 3.08, -9.257], [4.617, 3.08, -9.258], [3.078, 0.002, -8.168], [3.078, 3.08, -8.168], [6.157, 0.002, -8.168], [-0.0, 3.08, -8.168], [3.079, 1.54, -7.074], [3.079, 4.619, -7.074], [0.0, 4.619, -7.074], [6.157, 1.54, -7.074], [1.539, 1.54, -5.988], [4.618, 1.54, -5.988], [4.618, 4.618, -5.988], [1.539, 4.618, -5.988], [1.539, 0.0, -4.895], [1.539, 3.079, -4.894], [4.618, 0.0, -4.895], [4.618, 3.079, -4.894], [3.079, 3.079, -3.81], [3.079, 0.0, -3.81], [6.157, 3.079, -3.81], [6.157, 0.0, -3.81], [3.079, 4.618, -2.721], [3.079, 1.539, -2.721], [6.157, 4.618, -2.721], [6.157, 1.539, -2.721], [4.618, 1.539, -1.633], [4.618, 4.618, -1.633], [1.539, 1.539, -1.633], [1.539, 4.618, -1.633], [4.618, 3.079, -0.544], [4.618, 0.0, -0.544], [1.539, 3.079, -0.544], [1.539, 0.0, -0.544], [0.0, 0.0, 0.544], [0.0, 3.079, 0.544], [3.079, 0.0, 0.544], [3.079, 3.079, 0.544], [0.0, 1.539, 1.633], [0.0, 4.618, 1.633], [3.079, 1.539, 1.633], [3.079, 4.618, 1.633], [1.539, 4.618, 2.721], [1.539, 1.539, 2.721], [4.618, 4.618, 2.721], [4.618, 1.539, 2.721], [1.539, 0.0, 3.81], [1.539, 3.079, 3.81], [4.618, 0.0, 3.81], [4.618, 3.079, 3.81], [3.078, 3.077, 4.899], [3.078, -0.002, 4.898], [6.157, 3.077, 4.899], [6.157, -0.002, 4.898], [0.002, 4.616, 5.994], [3.08, 1.538, 5.994], [6.155, 1.538, 5.994], [3.076, 4.616, 5.994], [1.539, 1.537, 7.078], [4.617, 4.616, 7.078], [1.539, 4.616, 7.087], [4.618, 1.537, 7.087], [1.539, 0.01, 8.177], [4.617, 3.089, 8.177], [1.539, 3.064, 8.176], [4.617, 6.142, 8.176], [3.078, 6.154, 9.258], [6.156, 3.076, 9.258], [6.156, -0.003, 9.258], [3.078, 3.076, 9.258], [0.113, 4.615, 10.352], [3.191, 1.537, 10.352], [2.964, 4.615, 10.352], [6.043, 1.537, 10.352], [4.617, 1.536, 11.016], [1.538, 4.615, 11.016], [3.077, 3.076, 12.062], [6.155, -0.003, 12.062], [6.156, 3.076, 12.062], [3.078, -0.002, 12.062], [4.616, 1.537, 12.937], [1.538, 4.615, 12.937], [1.538, 1.536, 12.985], [4.616, 4.615, 12.985], [3.068, 4.615, 13.865], [6.147, 1.536, 13.865], [3.086, 1.536, 13.865], [0.008, 4.615, 13.865], [4.616, 3.065, 14.777], [4.616, 0.008, 14.777], [1.538, 3.086, 14.777], [1.538, -0.014, 14.777], [6.161, 4.615, 15.686], [6.15, 1.536, 15.687], [3.072, 4.615, 15.687], [3.082, 1.536, 15.686], [4.616, 4.615, 16.616], [4.616, 1.536, 16.617], [1.538, 4.615, 16.617], [1.538, 1.536, 16.616], [3.077, 3.076, 17.548], [3.077, -0.003, 17.548], [6.155, 3.076, 17.548], [6.156, -0.003, 17.548], [4.616, 4.615, 18.433], [4.616, 1.536, 18.436], [1.538, 4.615, 18.436], [1.538, 1.536, 18.433], [3.074, 4.615, 19.351], [3.08, 1.536, 19.351], [6.158, 4.615, 19.351], [6.152, 1.536, 19.351]]}}], "notes_on_the_results": {"notes": ["at electron barriers under 0.02 eV the Fermi level is inside r²SCAN's own conduction band, whose electrons may hold the barrier up", "the search could add or remove atoms at the chemical potentials given, as if from a reservoir, and the interface energy includes what that gained; had the two crystals been their only source, with pure elements left over, the same cells would give 1.78 J/m², or less if those elements reacted in turn"]}, "run_times": ["structure search with the learned potential PET-MAD, 3 runs (134 to 164 atoms): 701 to 971 s each on 16 vCPUs (AMD EPYC).", "r²SCAN relaxation in our DFT code (134 atoms): 40 s on 16 vCPUs (AMD EPYC).", "r²SCAN single point in our DFT code (134 atoms): 170 s on 16 vCPUs (AMD EPYC)."]}